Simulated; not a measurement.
{"formula": "La2CeYN4", "space_group": "P2/m", "property": "optical response and colour of a metal", "method": {"name": "r²SCAN", "program": "dft", "known_error": "In our tests on 21 metals, its reflectance near 633 nm missed the measured one by 4 percentage points in the median, but by 19 to 28 in copper, TiN and AuAl₂, and in an earlier test by 38 in VN."}, "notes": ["The spectrum is that of independent particles, without local fields or spin–orbit coupling. The free electrons' damping isn't calculated, but taken as 0.1 eV. The transitions between bands are smeared by 0.1 eV, and their lifetimes, which would smooth peaks and dips, are left out.", "A reflectance is a flat surface's at normal incidence, and the colour is that of its mirror reflection in daylight. They and ε are means over polarisations. The film is free-standing and has that mean ε, and the sunlight is AM1.5G. The sphere is far smaller than the wavelength, and a value for a range is a mean over photon energy. The dip is the lowest clear local minimum from 390 to 750 nm, and its place is only rough.", "The lowest plasmon is taken as the first energy at which ε₁ rises through zero with an ε₂ under 2, or under 5 if that zero is sharp. The strongest peak of energy loss can lie far higher.", "The remaining notes are on the crystal's structure and ground state.", "r²SCAN leaves the 4f electron of trivalent Ce at the Fermi level, which can make an insulator a metal. A partly filled 4f shell has several states in r²SCAN, and a calculation can end in one that is up to 0.1 eV per atom above the lowest."], "caution": "The crystal's structure or ground state is in some doubt; see the notes after the results.", "structure": {"cell": {"a": 6.228, "b": 3.615, "c": 6.31, "beta": 109.13}, "sites": [["La", "1a", 0, 0, 0], ["La", "1e", 0.5, 0.5, 0], ["Ce", "1f", 0, 0.5, 0.5], ["Y", "1g", 0.5, 0, 0.5], ["N", "2m", 0.2419, 0, 0.7276], ["N", "2n", 0.2537, 0.5, 0.2701]], "relaxed_in": "r²SCAN", "starting_structure": "a calculated one from the Alexandria database"}, "values": {"unscreened_plasma_energy_of_free_electrons_eV": 3.01, "least_unscreened_plasma_energy_over_polarisations_eV": 2.64, "polarisation_of_plasmon_and_onset": "in the direction in which the crystal conducts best", "lowest_plasmon_eV": 1.53, "interband_onset_eV": null, "width_of_clear_window_above_plasmon_eV": 0.0, "reflectance_percent": {"450 nm": 27, "550 nm": 26, "633 nm": 20, "650 nm": 18}, "permittivity_at_633_nm": {"ε1": 6.4, "ε2": 2.1}, "dip_in_reflectance": {"wavelength_nm": 750, "reflectance_percent": 7}, "interband_ε2": {"0.5 eV": 6.1, "0.75 eV": 7.6, "1 eV": 13, "1.25 eV": 9.6, "1.5 eV": 2.4, "2 eV": 2.4, "3 eV": 5.7, "5 eV": 3.5}, "colour_CIELAB": {"L*": 57, "a*": -4, "b*": -3, "C*": 5}, "sunlight_absorbed_by_an_opaque_piece_percent": 67, "daylight_through_a_10_nm_film_percent": 61, "width_of_hyperbolic_range_eV": 0.0, "absorption_of_a_small_sphere_in_water_um2_per_um3": {"400 to 700 nm": 10, "700 to 1350 nm": 15}, "mean_interband_ε2_from_800_to_2500_nm": 8.5}, "ground_state": {"method": "r²SCAN", "program": "dft", "energy_above_hull_meV_per_atom": 24, "magnetic_order": "none", "kind_of_order_is_decided_in_this_method": false}, "notes_on_the_results": {"notes": ["The free electrons' plasma energy is 3.01 eV (3.2 at 4° from a, 3.1 along b and 2.6 nearly perpendicular to the ab plane). The plasmon is given for light polarised in the direction in which the crystal conducts best. That polarisation's ε₁ first rises through zero at 0.85 eV, but with an ε₂ of 8.8 that is too damped to count as a plasmon. The lowest zero that is sharp, or has little loss, is the plasmon at 1.53 eV.", "Up to 8 eV, the mean ε₂ of the transitions between bands has local peaks of 16 at 1.1 eV and 5.8 at 3.7 eV. For light polarised in the direction in which the crystal conducts best, the ε₂ of the transitions between bands is already over 1 at 0.3 eV, the lowest energy that is looked at, so no onset is given. It is over 1 at the plasmon, so no clear window, in which it would stay under 1, opens there.", "Between 0.5 and 5 eV, a small sphere of it in water absorbs with its most prominent peak at 1.45 eV, where its cross-section for each volume is 38 μm² per μm³ and ε is −2.8 + 3.5i for the polarisation that absorbs most. The sphere's plasmon needs ε₁ near −3.5 and a small ε₂.", "From 0.66 eV to 0.85 eV, ε₁ is negative for one polarisation and positive for another, and that is the widest of several such stretches. But to count as hyperbolic it has to be larger in size than ε₂ in both, and no such range is 0.05 eV wide. Within that stretch it comes nearest at 0.81 eV, where ε is −2.2 + 7.5i along b and 3.7 + 12i at 8° from c.", "Correlation, which makes the electrons of a narrow f band heavier, is left out, so the real plasma energies are probably lower. r²SCAN misplaces the f levels of La and Ce, so the transitions from or to them are unreliable.", "The remaining notes are on the crystal's structure and ground state.", "The magnetic order is undecided, since the lowest states are too close to rank with confidence."]}, "run_times": {"this_property": ["r²SCAN single point with independent-particle optics (8 atoms, 420 k-points, 210-point k-mesh for the optics, 116 bands, k·p interpolation between the k-points): 2.0 min on 4 vCPUs (Intel Xeon)."]}}